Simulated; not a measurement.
{"formula": "GeO2", "space_group": "P3_121", "property": "point defect", "of": {"defect": "Ga on Ge's site"}, "method": {"name": "HSE06 supercell at one k-point, with the atoms relaxed from where r²SCAN left them after a search in PBEsol, and corrected for its size, with r²SCAN's changes of energy in a larger supercell of 162 atoms", "program": "VASP 6.6.1, with our DFT code for the band gap and the permittivities, and pydefect 0.10.1 for the correction", "known_error": "Only two deep acceptors' levels were checked, which were 0.06 and 0.13 eV deeper than measured; it binds localised holes less deeply than our study in r²SCAN, by up to 2 eV in the widest gaps; those tests had no larger supercell and no relaxation in the hybrid."}, "notes": ["Charges from +3 to −1 were calculated, in a supercell of 72 atoms whose images lie 10.0 Å apart. There, at one mean-value k-point, away from Γ, VASP relaxed 28 defect structures with PBEsol, and then, with r²SCAN, the best at each charge that the defect held. A relaxation stops, often at its first step in the second functional, once it is predicted to gain under 4 meV more in the first or 8 meV in the second, and that gain is counted. One that runs out of steps may have up to 50 meV left. The size correction (after Kumagai and Oba) uses a static permittivity of 5.9 to 6.0 by axis.", "The remaining notes are on the crystal's structure and ground state.", "A real form can lie above another if it is made at high pressure or temperature. DFT can also misrank two forms, as r²SCAN puts rutile above anatase, and hcp Co above bcc.", "The gap in r²SCAN is typically 20 to 30% too narrow, by our tests."], "caution": "Some of these results are doubtful; see the notes after them.", "values": {"host_band_gap_eV": 5.59, "stable_charges": [3, 0, -1], "transition_levels": [{"charges": "+3/0", "above_valence_band_eV": 1.51, "below_conduction_band_eV": 4.09}, {"charges": "0/-1", "above_valence_band_eV": 1.61, "below_conduction_band_eV": 3.99}], "capture_of_a_carrier": {"charge_before": 0, "captures": "electron", "zero_phonon_line_eV": 3.99, "relaxation_energy_eV": 1.39, "mean_phonon_energy_meV": 59, "huang_rhys_factor": 23.6, "classical_barrier_to_nonradiative_capture_eV": 1.21, "emission_peak_if_radiative_eV": 2.59, "emission_width_at_300_K_eV": 0.75}}, "structure": {"cell": {"a": 4.988, "c": 5.676}, "sites": [["Ge", "3a", 0.4511, 0, "1/3"], ["O", "6c", 0.093, 0.6969, 0.4233]], "relaxed_in": "r²SCAN", "starting_structure": "a measured one from the Crystallography Open Database"}, "ground_state": {"method": "r²SCAN", "program": "our DFT code", "energy_above_hull_meV_per_atom": 58, "magnetic_order": "none"}, "notes_on_the_results": {"notes": ["VASP then relaxed the perfect cell and six of the defect's structures in HSE06, on the same lattice. The perfect cell's atoms moved by up to 0.02 Å, which gained 0.11 eV, and the defect's structures were given the same moves beforehand. The valence-band top is the perfect cell's highest level, moved by r²SCAN's step from its k-point to the true top. The gap of 5.59 eV is HSE06's by our DFT code on r²SCAN's structure, plus the 0.13 eV by which relaxing widened it at the cell's k-point.", "With r²SCAN, VASP also relaxed the states that are stable or nearly so in a larger supercell, of 162 atoms whose images lie 14.3 Å apart, and corrected them likewise. That changed their energies by +1.15 eV at +3, +0.30 eV at +2, −0.08 eV at +1, −0.02 eV at 0 and 0.00 eV at −1. HSE06 wasn't run in that cell, and its energies at those charges are given the same changes.", "As the Fermi level rises through the gap, the defect's charge goes from +3 to 0, then −1. (+3/0) lies 1.51 eV above the valence-band top and 4.09 eV below the conduction-band bottom. It takes more than one electron at once (negative U), and there the charge +2 lies 0.55 eV higher and +1 lies 0.58 eV higher. (0/−1) lies 1.61 eV above the valence-band top and 3.99 eV below the conduction-band bottom.", "Counting from the valence-band top, the study from r²SCAN's energies, in HSE06's gap of 5.46 eV on r²SCAN's structure, has (+3/0) unsettled at 1.13 eV; (0/−1) at 2.24 eV. That study's energy at a charge of 0 isn't plain r²SCAN's, whose self-interaction tends to spread a carrier. The trapped hole's energy is taken from its orbital, as calculated in the same structure without that carrier.", "At a charge of −1, it has 4 O at 1.82 Å, where Ge had 4 O at 1.74 Å. At a charge of 0, with one unpaired electron and 84% of the atoms' spin on one O, it has 4 O at 1.78 to 2.01 Å, where Ge had 4 O at 1.74 Å, and lies 0.3 Å off the site. At a charge of +3, with two unpaired electrons and 99% of the atoms' spin on two O, it has 4 O at 1.75 to 2.06 Å, where Ge had 4 O at 1.74 Å, and lies 2.0 Å off the site, and one O atom has moved 1.4 Å off its site.", "At a charge of +1 it can rearrange, but the best such structure that was found misses being stable by 0.58 eV where it comes nearest: it has 4 O at 1.74 to 2.08 Å, where Ge had 4 O at 1.74 Å, and lies 1.2 Å off the site, and one O atom has moved 0.9 Å towards the defect's site.", "The defect's own relaxation in HSE06 gained 0.05 eV at +3, 0.17 eV at +2, 0.02 eV at +1, 0.02 eV at 0 and 0.01 eV at −1. With self-interaction taken out, the study in r²SCAN traps a hole 2.24 eV from the valence-band top, at a charge of 0. Methods can differ by half an eV or more on such a carrier, even on one structure.", "At a charge of 0 the defect can capture an electron from the conduction-band bottom, which frees 3.99 eV. The atoms then move, by 2.9 amu^½ Å in mass-weighted distance, and give 1.39 eV to phonons, so the emission peaks at 2.59 eV. Of that relaxation, 0.33 eV is the correction for the cell's size, mostly for the ions' polarisation beyond it. The motion and its forces are only those within the cell. By the forces that set off that motion, the phonons' mean energy is 59 meV, and so the Huang–Rhys factor is 24. That makes the band 0.68 eV wide at half its height in the cold, and 0.75 eV at 300 K. The two states' parabolas cross 1.2 eV up, which is the classical barrier to capture without light. Any error in HSE06's gap passes into these energies. Stiff modes rule the phonons' mean energy, so the Huang–Rhys factor is a lower bound. In our one test, HSE06 put the emission of C in GaN 0.6 eV too low.", "Each charge's spin was chosen in PBEsol, at a k-point that splits degenerate levels, so a higher one may be the true one. At a charge of +3 it has moved so far that it is really an interstitial beside a vacancy. At a charge of +3 the larger supercell changed the energy by far more than is usual, so the two cells may have relaxed to different structures, and the energies and levels there are less sure. Only the nearest neighbours are listed, so longer bonds may be left out.", "HSE06 often makes so wide a gap too narrow, by a few tenths of an eV or, in the widest, by over 2 eV, so levels may lie further from one edge or both than is given, and one just inside the true gap may be missed.", "The remaining notes are on the crystal's structure and ground state.", "The crystal lies 58 meV per atom above another structure of this formula, one from the Materials Project in space group P4_2/mnm."]}, "run_times": {"this_property": ["Our DFT code, r²SCAN single point (9 atoms, 100 k-points): 4 s on 4 vCPUs (AMD EPYC).", "Our DFT code, HSE06 single point with band energies (9 atoms, 4×4×4 k-mesh, bands at 3 k-points): 20 s on 16 vCPUs (AMD EPYC).", "Our DFT code, r²SCAN single point with band energies (9 atoms, 144 k-points, bands at 4 k-points): 5 s on 4 vCPUs (AMD EPYC).", "Our DFT code, r²SCAN DFPT Γ-point phonons, permittivity and Born charges with their ground state (9 atoms, 100 k-points, 100-point k-mesh for the density and further k-points of its own for the field's response): 9 s on 16 vCPUs (AMD EPYC).", "pydefect, finite-size charge corrections, 47 runs: 2 to 3 s each on 4 vCPUs, summing to 1.9 min.", "Its runs, timed or not, include those on the perfect crystal, and the semilocal search for the defect's structures."]}}